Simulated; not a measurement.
{"step": "H in the O vacancy → the vacancy + H on a nearby anion, in a cell of charge +1", "site": "a vacancy of O", "place": "1.4 Å into the amorphous Al₂O₃ from interface 2, amorphous InGaZnO₄ over amorphous Al₂O₃", "stack": "amorphous Al₂O₃ on amorphous InGaZnO₄", "series": ["the reactions of one O vacancy (at O194, a vacancy of O) in a stack of amorphous Al₂O₃ on amorphous InGaZnO₄, by the reagent", "the step H in the O vacancy → the vacancy + H on a nearby anion, in a cell of charge +1, at the O vacancy of amorphous Al₂O₃ in a stack of amorphous Al₂O₃ on amorphous InGaZnO₄, by its depth at interface 2, amorphous InGaZnO₄ over amorphous Al₂O₃", "H in the O vacancy → the vacancy + H on a nearby anion, in a cell of charge +1, at the vacancy that O194 leaves in a stack of amorphous Al₂O₃ on amorphous InGa₃Zn₂O₈, and in stacks made from the same glass, by the channel's share of In among In and Ga"], "model": "The clean cell has 270 atoms and is 11.0 × 11.0 Å in the plane. It repeats 14 Å of amorphous InGaZnO₄ and 11 Å of amorphous Al₂O₃, with no vacuum. The periodic stack has 14 Å of amorphous InGaZnO₄ and 11 Å of amorphous Al₂O₃, with two abrupt interfaces and no hydrogen. Both glasses were melted and quenched together, with walls to keep their cations from mixing, on the learned potential NEP89, and then annealed on the learned potential PET-MAD, while a restraint kept the layers from polarising along the normal. This one was chosen from 8 that r²SCAN relaxed, by their energies, gaps, built-in fields and odd coordinations. r²SCAN aged it by keeping whichever of 630 local disturbances lowered it, and relaxed its atoms and its period at a fixed area. The disorder of so small a cell leaves a built-in field of about 0.4 V/nm in the amorphous InGaZnO₄, in r²SCAN. It is one model of many possible local structures.", "method": "Plane-wave PAW DFT in our DFT code, with waves that fade out about a cutoff of 510 eV and end at 561, the one k-point (¼, ¼, ¼) and 0.01 eV of Gaussian smearing. A model of springs sketched routes for this step, with its possible partners and the sides from which they meet. A learned potential followed those, and proposed 4 routes. The meta-GGA r²SCAN took a single point at each one's top, and relaxed the ends of each, with all atoms free in a fixed lattice. It ran a climbing-image nudged elastic band of five inner images on 3 of them, and the one with about the lowest top is given, with a preference for the named bonds and for low ends. The screened hybrid HSE06 then relaxed that route's ends and band again. The values in the double range-separated hybrid HISS are single points on HSE06's structures. A charge's periodic images are removed by this study's own solution of Komsa and Pasquarello's model for layered dielectrics. A band edge is the bulk's in the same functional, lined up by the potential in its layer. Every functional's start, top and end were solved with a search for lower electronic states. This is one step at one site of one model, and another mechanism can be lower. The energies have no vibrations, tunnelling or temperature.", "known_errors": "Against 10 measured activation energies of H₂'s reaction with dangling bonds and of the H's loss, with zero-point terms, HSE06 was 0.35 eV off on average (16% of their size). That missed our marks, but beat predicting no change between like cases. The others' mean misses were: HISS 0.36 eV (17%), r²SCAN 0.39 eV (18%). At the Si and Ge of a channel, its barriers counted from H₂ in the gas were on average 0.33 eV too low (21%), and its energies to free an H atom 0.48 eV too high (18%). Some of the measured barriers count from H₂ dissolved in the oxide, which could move that first error by 0.1 eV (6%) either way. Those are all in Si, SiGe, SiC or SiO₂, and no other material's, passivant's or step's energy was checked. In 162 cases drawn at random, a wider search from another seed found a top over 0.1 eV lower in r²SCAN for 11, by up to 1.05 eV (65% of its barrier). In 124 cases, VASP's r²SCAN barrier on the same structures differed by 0.01 eV on average (0.9%).", "notes": ["In HSE06 an atom over 5 Å away moves by over 0.4 Å between the ends, so the energies may include a change in the stack itself.", "In HSE06 the path passes a well of at least 0.32 eV, so it is more than one step, and only one of its tops was climbed.", "In r²SCAN another route's end, with the products placed otherwise, lies 0.33 eV under this one's, so the barrier from there is that much higher.", "The two paths differ in whether Al162–O239, Al177–O207 and Al177–Al181 change, so some of the functionals' spread may come from that."], "conventions": "The reaction energy is the end's less the start's. Each is this route's own local minimum, with the reactants or the products side by side, and their lowest form can lie well under it. Atoms keep their numbers in the clean stack, but for added ones and the site's own H, which follow those, and z runs across the layers. Each near atom is given in one periodic image, so a bond may cross the cell's edge. An IAO charge is an atom's charge in our DFT code's intrinsic atomic orbitals. This thin cell's gap is wider than the bulk's, so it can hold a carrier on atoms that it would leave in a thick layer.", "bonds_in_HSE06": {"broken": ["Zn46–O92", "O82–Al149", "O97–Al187", "Al160–H271", "Al162–O239", "Al165–O222", "Al177–O197", "Al177–O207", "Al181–H271"], "formed": ["O73–Al181", "O82–Al176", "Al187–O249", "O222–H271"]}, "barrier_eV": {"HSE06": 2.3, "HISS": 2.52, "r²SCAN": 2.53}, "reverse_barrier_eV": {"HSE06": 1.01, "HISS": 1.19, "r²SCAN": 1.14}, "reaction_energy_eV": {"HSE06": 1.3, "HISS": 1.32, "r²SCAN": 1.38}, "agreement_of_the_functionals": {"spread_of_the_barrier": "0.23 eV, or 10% of HSE06's barrier", "all_give_the_reaction_energy_one_sign": true}, "paths": {"HSE06": {"distance_along_it_angstrom": [0.0, 2.23, 3.8, 5.24, 6.91, 8.31, 10.32], "uncorrected_energy_eV": [0.0, 2.35, 1.59, 1.91, 1.64, 1.42, 1.28], "lengths_angstrom": {"Zn46–O92": [2.19, 2.84, 2.51, 2.8, 2.96, 3.04, 2.98], "O73–Al181": [2.7, 1.99, 2.8, 2.77, 2.08, 2.02, 2.03], "O82–Al149": [2.09, 2.09, 2.08, 2.55, 2.61, 2.65, 2.65], "O82–Al176": [2.82, 2.85, 2.84, 2.27, 2.11, 2.09, 2.05], "O97–Al187": [1.95, 2.66, 2.51, 1.88, 1.92, 2.96, 2.88], "Al160–H271": [1.75, 1.96, 3.09, 3.07, 2.98, 2.77, 3.28], "Al162–O239": [2.02, 1.98, 1.96, 2.3, 2.85, 2.73, 2.88], "Al165–O222": [2.13, 2.68, 2.69, 2.73, 2.8, 2.91, 2.63], "Al177–O197": [1.96, 1.88, 1.88, 1.85, 3.0, 3.02, 3.08], "Al177–O207": [2.08, 2.08, 1.99, 2.35, 3.52, 3.6, 3.73], "Al177–H271": [2.84, 2.14, 2.26, 2.26, 2.21, 2.15, 2.21], "Al181–H271": [1.72, 3.21, 3.94, 4.0, 4.34, 4.28, 4.44], "Al187–O249": [2.54, 1.9, 2.06, 2.72, 2.61, 1.87, 1.88], "O222–H271": [2.94, 1.26, 0.96, 0.96, 0.96, 0.97, 0.97]}}, "r²SCAN": {"distance_along_it_angstrom": [0.0, 1.6, 3.06, 4.45, 5.86, 7.29, 9.01], "uncorrected_energy_eV": [0.0, 0.28, 2.54, 2.07, 1.77, 1.77, 1.39], "lengths_angstrom": {"Zn46–O92": [2.15, 2.78, 2.8, 2.65, 2.94, 2.94, 2.92], "O73–Al181": [2.76, 1.94, 1.98, 2.74, 2.03, 2.05, 2.06], "O82–Al149": [2.18, 2.59, 2.6, 2.6, 2.59, 2.64, 2.64], "O82–Al176": [2.59, 2.15, 2.15, 2.12, 2.14, 2.11, 2.07], "O97–Al187": [1.95, 1.84, 1.85, 1.89, 1.98, 2.91, 2.89], "Al160–H271": [1.76, 1.7, 2.01, 3.0, 3.0, 2.65, 3.28], "Al165–O222": [2.26, 2.68, 2.79, 2.79, 2.79, 2.98, 2.66], "Al177–Al181": [3.9, 3.86, 3.81, 3.52, 2.86, 2.88, 2.84], "Al177–O197": [1.92, 1.94, 1.88, 1.89, 3.03, 3.02, 3.09], "Al177–H271": [2.66, 2.29, 2.01, 2.25, 2.19, 2.11, 2.21], "Al181–H271": [1.73, 2.07, 3.39, 4.04, 4.36, 4.23, 4.44], "Al187–O249": [2.54, 2.61, 2.63, 2.7, 2.48, 1.88, 1.89], "O222–H271": [2.88, 2.62, 1.2, 0.97, 0.97, 0.96, 0.98]}}}, "hydrogen's_vibrations_in_r²SCAN": {"moving_atoms_with_all_others_held": ["H271"], "harmonic_modes_per_cm": {"start": [751, 1282, 1482], "top": ["1076i", 746, 1365], "end": [476, 1226, 3455]}, "zero_point_energy_to_add_eV": {"barrier": {"H": -0.087, "D": -0.062}, "reverse_barrier": {"H": -0.189, "D": -0.134}, "reaction_energy": {"H": 0.102, "D": 0.072}}}, "rates": {"about": "Estimates as (kT/h) exp(−barrier/kT), with any zero-point term above, and with no entropy or tunnelling. They are for atoms that already lie as at that end, so the supply of a reactant isn't in them. A barrier under 0.15 eV has none, nor has a path with no top between its ends, or an end that is held or that lies over a dip. The isotope ratio is from the harmonic partition functions of the modes above. An error of 0.1 eV is a factor of 18 at 125 °C, and of 6 at 400 °C.", "forward at 125 °C": {"log10_per_second": {"HSE06": -15.1, "HISS": -17.9, "r²SCAN": -18.0}, "spread_in_decades": 2.9, "rate_over_that_with_D_for_every_moving_H": 2.1}, "forward at 400 °C": {"log10_per_second": {"HSE06": -3.4, "HISS": -5.1, "r²SCAN": -5.1}, "spread_in_decades": 1.7, "rate_over_that_with_D_for_every_moving_H": 1.7}, "reverse at 125 °C": {"log10_per_second": {"HSE06": 2.5, "HISS": 0.2, "r²SCAN": 0.9}, "spread_in_decades": 2.3, "rate_over_that_with_D_for_every_moving_H": 5.4}, "reverse at 400 °C": {"log10_per_second": {"HSE06": 7.0, "HISS": 5.7, "r²SCAN": 6.0}, "spread_in_decades": 1.3, "rate_over_that_with_D_for_every_moving_H": 2.8}}, "electrons_in_HSE06": {"gap of amorphous InGaZnO₄, eV": 2.62, "start": {"iao_charges": {"H271": -0.25, "Al177": 1.31, "Al181": 1.23, "Al160": 1.27, "O222": -0.9}}, "top": {"iao_charges": {"H271": 0.17, "Al177": 1.32, "Al181": 1.13, "Al160": 0.9, "O222": -0.85}, "localised orbitals over the valence edge of amorphous InGaZnO₄": [{"eV": 2.06, "spin": "both", "filling": 1.0, "largest_shares": {"H271": 0.28, "Al160": 0.17, "O222": 0.12, "Al181": 0.11}}]}, "end": {"iao_charges": {"H271": 0.41, "Al177": 0.96, "Al181": 1.06, "Al160": 1.11, "O222": -0.76}, "localised orbitals over the valence edge of amorphous InGaZnO₄": [{"eV": 0.87, "spin": "both", "filling": 1.0, "largest_shares": {"Al177": 0.25, "Al160": 0.17, "Al181": 0.13, "O73": 0.1}}]}}, "ends_in_HSE06": {"start": [{"atom": "H271", "bonds_angstrom": {"Al181": 1.72, "Al160": 1.747}, "bond_angles_degrees": [109.3]}, {"atom": "Al177", "bonds_angstrom": {"O222": 1.759, "O267": 1.796, "O214": 1.891, "O197": 1.957, "O207": 2.083}}, {"atom": "Al181", "bonds_angstrom": {"O135": 1.712, "H271": 1.72, "O114": 1.732, "O208": 1.757}, "bond_angles_degrees": [102.4, 105.9, 106.3, 111.1, 112.7, 118.6]}, {"atom": "Al160", "bonds_angstrom": {"O73": 1.681, "H271": 1.747, "O244": 1.758, "O89": 1.772}, "bond_angles_degrees": [97.4, 102.1, 106.3, 115.2, 115.3, 119.3]}, {"atom": "O222", "bonds_angstrom": {"Al177": 1.759, "Al162": 1.863, "Al165": 2.13}, "bond_angles_degrees": [88.7, 100.3, 155.6]}], "end": [{"atom": "H271", "bonds_angstrom": {"O222": 0.973}}, {"atom": "Al177", "bonds_angstrom": {"O214": 1.759, "O222": 1.78, "O267": 1.793}, "bond_angles_degrees": [102.1, 105.1, 111.8]}, {"atom": "Al181", "bonds_angstrom": {"O135": 1.743, "O114": 1.808, "O208": 1.819, "O73": 2.031}, "bond_angles_degrees": [81.3, 88.5, 93.9, 104.6, 111.6, 166.9]}, {"atom": "Al160", "bonds_angstrom": {"O73": 1.728, "O89": 1.784, "O244": 1.788}, "bond_angles_degrees": [107.2, 108.9, 121.4]}, {"atom": "O222", "bonds_angstrom": {"H271": 0.973, "Al177": 1.78, "Al162": 1.92}, "bond_angles_degrees": [89.4, 102.5, 151.4]}]}, "near_atoms_in_HSE06_angstrom": {"start": {"H271": [-1.26, 0.86, 0.69], "O222": [1.12, -0.38, -0.52], "Al160": [-2.2, -0.54, 0.24], "Al177": [1.36, 1.36, -0.32], "O244": [-1.6, -1.44, -1.15], "O214": [1.63, 1.33, 1.55], "Al165": [0.05, -2.14, -1.05], "O97": [0.59, -2.75, 0.68], "O267": [0.33, 2.81, -0.56], "Al162": [2.29, -0.7, -1.94], "O89": [-1.98, -1.6, 1.64], "O212": [0.86, -1.8, -2.54], "Al181": [-2.22, 1.9, 1.66], "O73": [-3.69, 0.22, 0.14], "O207": [2.12, 1.31, -2.25], "Al170": [2.4, -2.34, 0.74], "O269": [2.78, -2.33, -0.95], "O114": [-1.14, 3.13, 2.25], "O197": [2.93, 2.52, -0.25], "O196": [0.21, 0.47, -4.17], "O135": [-3.02, 0.9, 2.79], "Al148": [3.33, 2.12, 1.55], "Al156": [0.66, -1.33, -4.22], "O208": [-3.37, 2.84, 0.71], "Al189": [1.87, 1.17, -4.04], "O239": [2.45, -0.62, -3.95], "Al152": [1.85, 4.08, -0.64], "O92": [-1.23, -4.34, 1.69], "Al187": [-0.05, -4.56, 0.38], "O249": [-1.76, 4.79, -0.52], "Zn46": [-1.7, 4.89, 2.89], "Al176": [3.43, -2.06, -4.72], "O82": [2.89, -2.04, -7.48], "Al149": [2.31, -2.33, -9.47]}, "top, those over 0.1 Å from the start": {"H271": [0.0, 0.0, 0.0], "O222": [1.16, -0.15, -0.48], "Al160": [-1.88, -0.53, 0.22], "Al177": [1.46, 1.54, -0.3], "O244": [-1.66, -1.66, -1.17], "Al165": [-0.05, -2.46, -1.11], "O97": [0.6, -2.57, 0.57], "O267": [0.39, 2.91, -0.58], "O212": [0.8, -1.78, -2.44], "Al181": [-2.25, 1.75, 1.48], "O73": [-3.26, 0.55, 0.25], "O207": [2.17, 1.41, -2.25], "O114": [-1.16, 2.99, 2.16], "O197": [3.0, 2.62, -0.24], "O208": [-3.37, 2.98, 0.76], "O92": [-1.24, -4.23, 1.56], "Al187": [-0.37, -5.04, 0.29], "O249": [-1.67, 4.76, -0.42], "Zn46": [-2.08, 4.44, 2.96]}, "end, those over 0.1 Å from the start": {"H271": [0.6, 0.41, -1.64], "O222": [1.0, 0.09, -0.81], "Al160": [-1.95, -0.52, 0.21], "Al177": [0.31, 1.21, 0.4], "O244": [-1.56, -1.51, -1.22], "O214": [1.49, 1.27, 1.69], "Al165": [0.06, -2.34, -1.19], "O97": [0.58, -2.33, 0.57], "O267": [0.23, 2.75, -0.52], "Al162": [2.48, -0.6, -1.81], "O212": [1.02, -1.67, -2.52], "Al181": [-2.27, 1.76, 1.47], "O73": [-3.32, 0.54, 0.23], "O207": [2.51, 1.1, -2.61], "O269": [2.76, -2.24, -0.88], "O114": [-1.18, 2.99, 2.22], "O196": [0.19, 0.51, -4.04], "Al148": [3.28, 2.03, 1.46], "O208": [-3.37, 3.0, 0.74], "Al189": [1.96, 1.12, -4.28], "O239": [2.31, -0.57, -4.68], "Al152": [1.84, 3.85, -0.65], "O92": [-1.23, -4.16, 1.49], "Al187": [-0.36, -5.04, 0.24], "O249": [-1.67, 4.81, -0.46], "Zn46": [-2.21, 4.41, 2.92], "Al176": [3.35, -1.97, -5.07], "O82": [2.95, -2.03, -7.08], "Al149": [2.23, -2.3, -9.61]}}, "other_routes_in_r²SCAN": ["Its top lies 0.08 eV over the given one's.", "Its top lies 0.26 eV over the given one's.", "Its end relaxed to the start's bonds, or most of the way."], "run_times": ["r²SCAN relaxation in our DFT code (270 atoms): 71 s on 16 vCPUs (AMD EPYC).", "r²SCAN single point with a search for lower states in our DFT code, 4 runs (270 atoms): 135 to 454 s each on 16 vCPUs (AMD EPYC).", "sketches of the reaction's routes from a model of springs: 5 s on 2 vCPUs (AMD EPYC).", "searches for saddles and their ends with a learned potential, and not DFT (270 atoms): 58 s on one shared H100.", "r²SCAN single point in our DFT code, 4 runs (270 atoms): 53 to 78 s each on 16 vCPUs (AMD EPYC, Intel Xeon).", "r²SCAN relaxation of a reaction's end in our DFT code, 8 runs (270 atoms): 124 to 330 s each on 16 vCPUs (AMD EPYC, Intel Xeon).", "r²SCAN elastic band in our DFT code, 3 runs (270 atoms): 916 to 1,735 s each on 16 vCPUs (AMD EPYC).", "HSE06 relaxation in our DFT code (270 atoms): 19 s on one H200.", "HSE06 single point with a search for lower states in our DFT code, 4 runs (270 atoms): 35 to 42 s each on one H200.", "HSE06 relaxation of a reaction's end in our DFT code, 2 runs (270 atoms): 21 to 28 s each on one H200.", "HSE06 elastic band in our DFT code (270 atoms): 133 s on one H200.", "HISS single point with a search for lower states in our DFT code, 3 runs (270 atoms): 63 to 74 s each on one H200.", "HISS single point with a search for lower states in our DFT code (270 atoms): 63 s on one H100.", "r²SCAN displacements of hydrogen in our DFT code, 3 runs (270 atoms): 200 to 241 s each on 16 vCPUs (AMD EPYC)."]}